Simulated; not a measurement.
{"formula": "KTl", "space_group": "Cmce", "property": "effective masses", "method": {"name": "r²SCAN without spin–orbit coupling or phonons, as the bare bands' conductivity masses, averaged over each edge's carriers at 300 K", "program": "The DFT code and BoltzTraP2 26.3.1", "known_error": "In our tests against HSE06 with spin–orbit coupling, r²SCAN's mean masses were 8% off for the electrons of 12 semiconductors and 13% off for the holes of nine, which were mostly too light."}, "notes": ["A carrier's mass is the harmonic mean over directions.", "The distance to the next band is the least at one k-point, among the states within 0.1 eV of the edge.", "Spin–orbit coupling on its heavy atoms can change the masses markedly.", "Coordinates of k are in the reciprocal axes of the conventional cell."], "caution": "Some of these results are doubtful; see the notes after them.", "values": {"electron_mass_mₑ": 0.53, "electron_masses_by_direction_mₑ": {"along b": 0.46, "along a": 0.48, "along c": 0.73}, "electron_density_of_states_mass_mₑ": 1.0, "effective_density_of_conduction_states_at_300_K_per_cm3": 2.7e+19, "conduction_bottom_at": "Γ", "distance_to_the_next_conduction_band_eV": 0.0, "hole_mass_mₑ": 0.99, "hole_masses_by_direction_mₑ": {"along a": 0.71, "along c": 0.99, "along b": 1.6}, "hole_density_of_states_mass_mₑ": 2.2, "effective_density_of_valence_states_at_300_K_per_cm3": 8.2e+19, "valence_top_at": "near k = (0, 0.32, 0.03)", "distance_to_the_next_valence_band_eV": 0.0}, "structure": {"cell": {"a": 15.641, "b": 15.349, "c": 8.014}, "sites": [["K", "8d", 0.1806, 0, 0], ["K", "8e", 0.25, 0.2243, 0.25], ["K", "8f", 0, 0.1993, 0.9259], ["Tl", "8f", 0, 0.0366, 0.28], ["Tl", "16g", 0.1133, 0.107, 0.5623]], "relaxed_in": "r²SCAN", "starting_structure": "a calculated one from the Materials Project"}, "ground_state": {"method": "r²SCAN", "program": "dft", "energy_above_hull_meV_per_atom": 0, "magnetic_order": "none"}, "notes_on_the_results": {"notes": ["HSE06 puts the conduction bottom at zone-boundary point k = (0.5, 0.5, 0.5), so the electrons' masses may differ from these.", "With spin–orbit coupling the valence top is at Γ, so the holes' masses may differ from these.", "The remaining notes are on the crystal's structure and ground state.", "The ground state's band edges weren't searched for again with spin–orbit coupling, so its gap with that may be too wide.", "In r²SCAN, a gap as narrow as this crystal's is often half the real one, or less."]}, "run_times": {"this_property": ["r²SCAN single point with band energies, 6 runs (24 atoms, 24 k-points): from 17 s (bands at 16 k-points) to 1.7 min (bands at 320 k-points) on 16 vCPUs (AMD EPYC), summing to 6.2 min.", "r²SCAN single point with band energies (24 atoms, 24 k-points, bands at 1 k-point): 27 s on 4 vCPUs (AMD EPYC).", "BoltzTraP2, band interpolation and Boltzmann transport (24 atoms, 10 bands, 595 irreducible k-points): 6 s on 4 vCPUs (AMD EPYC).", "Together these used 1.7 vCPU-hours."]}}